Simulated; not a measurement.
{"guest": "F", "face": "IrAl(110)", "about": "F in place of Al, from the face inwards. That bears on whether it gathers at the face of a growing film of IrAl, or is buried in it. The face was cut from the crystal with a = 3.01 Å, with Al and Ir outermost.", "method": "Plane-wave PAW DFT in VASP 6.6.1, with its usual datasets at 450 eV. rev-vdW-DF2 made the structures, from the proposals of the learned potential PET-MAD. RPBE, BEEF-vdW and r²SCAN+rVV10 are single points on those, with all lengths scaled to each one's own lattice. The face is an ideal one, in a small cell with no other defect, and energies are electronic unless they say otherwise. The slab is Al24Ir24, 10.8 Å thick with its lowest 16 atoms held, in a cell of 0.51 nm² by 24.1 Å. Its k-mesh is 3×3 for structures and 5×5 for energies, which are extrapolated from a Gaussian smearing of 0.2 eV, and have a dipole correction. The slab's runs have no spin, and each state was tested for a magnet from one start in rev-vdW-DF2. Against rev-vdW-DF2's, lengths are +0.8% in RPBE, +0.5% in BEEF-vdW, -0.5% in r²SCAN+rVV10. The guest is counted from HF less ½ H2, in the gas, and the atom that it replaces from solid Al, which needn't be in equilibrium with this compound.", "search": "One Al atom was replaced in each of 3 of its planes. At each site, PET-MAD relaxed 32 starts up to 1.5 Å off the site, and DFT the lowest one or two that stayed within 2.4 Å of it and left the other atoms on theirs. Any structure in which whole planes of the film had slid was set aside, even if lower, since these values are for the unfaulted film. The guest may be lower between the atoms, on top of the face, or where a neighbour has filled the site, none of which is sought here, and nor is any barrier.", "known_errors": ["Our check against measurements, mostly quoted ones, had only lone atoms in pure metals, with no halogen and only two on a lattice site. It added the interstitials' zero-point energies. For the deepest H's energy against the enthalpy of solution in the bulk, in 14 cases (H), rev-vdW-DF2 was off by a mean 0.11 eV (24% of their mean size), and by 21% in the changes between them, which met our mark. The first figure is 42% in RPBE, 52% in BEEF-vdW and 23% in r²SCAN+rVV10. For the face's state against the deepest, beside the enthalpy of segregation, in 15 cases (C, S, Si and H), rev-vdW-DF2 was off by a mean 0.29 eV (23% of their mean size), and by 56% in the changes between them, which missed our mark. The first figure is 25% in RPBE, 25% in BEEF-vdW and 30% in r²SCAN+rVV10. Those on a lattice site were off by 0.70 eV (50%) and 0.75 eV (79%), against measurements that we had marked beforehand as weak.", "In random samples, the differences between a case's states and tops moved by a mean 0.01 eV (1% of their mean size) and at most 0.10 eV, in 174 cases, with two more k-points each way in rev-vdW-DF2. Lone atoms' formation energies then moved by a mean 0.01 eV (1% of their mean size) and at most 0.14 eV, in 171 cases. The Bader charges' grid wasn't tested.", "Our DFT code, a second code with its own datasets, differed on the energies between states and tops by a mean 0.02 eV (1% of their mean size) and at most 0.14 eV, in 122 cases, and in r²SCAN+rVV10 by a mean 0.02 eV (1% of their mean size) and at most 0.15 eV, in 122 cases. It didn't repeat the formation energies.", "On lattice sites, a larger slab moved those differences in rev-vdW-DF2 by a mean 0.11 eV (13% of their mean size) and at most 0.53 eV, in 18 cases, and the formation energies by a mean 0.09 eV (5% of their mean size) and at most 0.59 eV, in 20 cases.", "Between the atoms, a larger slab moved those differences in rev-vdW-DF2 by a mean 0.08 eV (4% of their mean size) and at most 0.37 eV, in 9 cases, and the formation energies by a mean 0.05 eV (4% of their mean size) and at most 0.20 eV, in 9 cases.", "With three times the starts, on the same potential, 1 of 119 states and 1 of 15 tops were new or over 0.05 eV lower."], "sites": [{"site_under_the_outermost_atoms_Å": 0.0, "the_guest_lies": "beside or over the vacancy, rather than in it", "formation_energy_eV": {"rev-vdW-DF2": 2.48, "RPBE": 2.47, "BEEF-vdW": 2.19, "r²SCAN+rVV10": 2.52, "range": "0.33 eV, 14% of their mean size", "signs": "agree"}, "energy_over_that_at_4.4_Å_eV": {"rev-vdW-DF2": -3.25, "RPBE": -3.62, "BEEF-vdW": -3.49, "r²SCAN+rVV10": -3.66, "range": "0.41 eV, 12% of their mean size", "signs": "agree"}, "in_rev-vdW-DF2": {"move_off_the_site_Å": 2.33, "height_over_the_clean_face's_outermost_atoms_Å": 1.25, "nearest_neighbours_Å": {"Al": [1.78]}, "bader_charge_e": -0.8, "largest_move_of_a_film_atom_Å": 0.17, "it_and_its_neighbours_Å": "F 0.00 0.00 1.25; Al 0.55 -1.14 0.00"}}, {"site_under_the_outermost_atoms_Å": 2.2, "the_guest_lies": "in the site", "formation_energy_eV": {"rev-vdW-DF2": 5.78, "RPBE": 6.16, "BEEF-vdW": 5.83, "r²SCAN+rVV10": 6.07, "range": "0.38 eV, 6% of their mean size", "signs": "agree"}, "energy_over_that_at_4.4_Å_eV": {"rev-vdW-DF2": 0.06, "RPBE": 0.08, "BEEF-vdW": 0.16, "r²SCAN+rVV10": -0.12, "range": "0.28 eV, 267% of their mean size", "signs": "differ"}, "in_rev-vdW-DF2": {"move_off_the_site_Å": 0.45, "height_over_the_clean_face's_outermost_atoms_Å": -1.79, "nearest_neighbours_Å": {"Ir": [2.13, 2.13]}, "bader_charge_e": -0.63, "largest_move_of_a_film_atom_Å": 0.17, "it_and_its_neighbours_Å": "F 0.00 0.00 -1.79; Ir -1.31 0.93 -0.39; Ir 1.31 -0.93 -0.39"}}, {"site_under_the_outermost_atoms_Å": 4.4, "the_guest_lies": "in the site", "formation_energy_eV": {"rev-vdW-DF2": 5.72, "RPBE": 6.09, "BEEF-vdW": 5.67, "r²SCAN+rVV10": 6.18, "range": "0.51 eV, 9% of their mean size", "signs": "agree"}, "in_rev-vdW-DF2": {"move_off_the_site_Å": 0.06, "height_over_the_clean_face's_outermost_atoms_Å": -4.45, "nearest_neighbours_Å": {"Ir": [2.61, 2.61, 2.64, 2.64, 2.65, 2.65, 2.66, 2.66], "Al": [2.92, 2.92, 2.99, 3.0, 3.0, 3.0]}, "bader_charge_e": -0.69, "largest_move_of_a_film_atom_Å": 0.13, "it_and_its_neighbours_Å": "F 0.00 0.00 -4.45; Ir -1.25 0.88 -2.34; Ir 1.25 -0.89 -2.34; Ir 1.26 -0.89 -6.59; Ir -1.26 0.89 -6.59; Ir 0.01 2.65 -4.42; Ir 2.50 0.89 -4.42; Ir -2.50 -0.89 -4.42; Ir -0.01 -2.66 -4.42; Al -1.20 -1.70 -6.50; Al 1.20 1.70 -6.50; Al -2.44 1.73 -4.42; Al 1.21 1.71 -2.31; Al 2.45 -1.73 -4.42; Al -1.21 -1.71 -2.31"}}], "doubts": ["Some of these results are doubtful; see the notes after them."], "notes_on_the_results": {"doubts": ["The state at 2.2 Å isn't the lowest that was found. A structure with the guest over 2.4 Å from the site lies 3.06 eV lower, in rev-vdW-DF2 on the structures' mesh, and such structures weren't sought for themselves."]}, "run_times": ["rev-vdW-DF2 single points on a crystal at several volumes in VASP, 2 runs (1 to 2 atoms): 364 to 395 s each on 16 vCPUs (AMD EPYC).", "RPBE single points on a crystal at several volumes in VASP, 2 runs (1 to 2 atoms): 19 to 24 s each on 16 vCPUs (AMD EPYC).", "BEEF-vdW single points on a crystal at several volumes in VASP, 2 runs (1 to 2 atoms): 347 to 438 s each on 16 vCPUs (AMD EPYC).", "r²SCAN+rVV10 single points on a crystal at several volumes in VASP, 2 runs (1 to 2 atoms): 100 to 107 s each on 16 vCPUs (AMD EPYC).", "a search with the learned potential PET-MAD, 4 runs (48 atoms): 47 to 62 s each on 16 vCPUs (AMD EPYC).", "rev-vdW-DF2 relaxation of a slab in VASP, with the learned potential PET-MAD choosing the steps, 7 runs (48 atoms): 226 to 588 s each on 16 vCPUs (AMD EPYC, Intel Xeon).", "rev-vdW-DF2 single point on a slab in VASP, with Bader's charges by critic2, 4 runs (48 atoms): 298 to 384 s each on 16 vCPUs (AMD EPYC, Intel Xeon).", "RPBE, BEEF-vdW and r²SCAN+rVV10 single points on a slab in VASP, 4 runs (48 atoms): 1,377 to 1,588 s each on 16 vCPUs (AMD EPYC).", "rev-vdW-DF2 test for spin in VASP, 4 runs (48 atoms): 571 to 708 s each on 16 vCPUs (AMD EPYC, Intel Xeon).", "rev-vdW-DF2 relaxation of a molecule, and its single points in four functionals, in VASP, 2 runs (2 atoms): 132 to 278 s each on 16 vCPUs (AMD EPYC, Intel Xeon)."]}